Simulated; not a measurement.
{"formula": "K2SrP2O6", "space_group": "C2/m", "property": "refractive index and optical absorption", "method": {"name": "r²SCAN by independent particles, moved to HSE06's gap, without excitons, local fields, phonons or spin–orbit coupling", "program": "dft", "known_error": "In our tests on 54 crystals with direct gaps over 1.2 eV, it missed the refractive index measured below the gap by 3% on average, while Abbe numbers were about a quarter too high, and absorption near the edge was often only half the measured."}, "notes": ["The onsets share the error of HSE06's gap. In our tests on 19 crystals other than halides to which it gave over 6 eV, HSE06 missed the measured gap, mostly an edge of absorption, by 0.65 eV on average, and was usually too narrow.", "Coordinates of k are in the reciprocal axes of the conventional cell.", "The remaining notes are on the crystal's structure and ground state.", "The gap in r²SCAN is typically 20 to 30% too narrow, by our tests."], "values": {"refractive_index_at_long_wavelengths": 1.62, "electronic_permittivity": 2.63, "refractive_index_at_589_nm": 1.64, "birefringence_at_long_wavelengths": 0.004, "birefringence_at_589_nm": 0.004, "abbe_number": 60, "onset_of_direct_absorption_at_1_per_μm_eV": 6.83, "onset_above_band_gap_eV": 0.52, "onset_of_direct_absorption_at_10_per_μm_eV": 7.4, "direct_absorption_at_589_nm_per_μm": 0, "efficiency_of_an_ideal_solar_cell_0.5_μm_thick_by_direct_absorption_percent": 0.0}, "structure": {"cell": {"a": 10.23, "b": 5.882, "c": 6.93, "beta": 123.21}, "sites": [["K", "4i", 0.2109, 0, 0.6921], ["Sr", "2a", 0, 0, 0], ["P", "4i", 0.464, 0, 0.3198], ["O", "4i", 0.2853, 0, 0.1703], ["O", "8j", 0.0337, 0.2836, 0.2871]], "relaxed_in": "r²SCAN", "starting_structure": "a calculated one from the Alexandria database"}, "ground_state": {"method": "r²SCAN", "program": "dft", "energy_above_hull_meV_per_atom": 21, "magnetic_order": "none"}, "notes_on_the_results": {"notes": ["Every transition is moved up by 0.89 eV, which makes the least direct gap 6.82 eV, as in HSE06. The band gap in HSE06 is 6.32 eV, and without phonons nothing is absorbed between the two.", "The transition across r²SCAN's least direct gap, at a point near k = (0.17, 0, −0.28), is allowed: its Kane energy 2|p|²/m is 1.08 eV, as a mean over polarisations.", "Some polarisation reaches 1 per μm at 6.82 eV, and at 7.19 eV all of them do, a spread of 0.37 eV. The first polarisation lies at 15° from c and the last at 18° from a, 90° apart.", "Up to 14 eV, the mean ε₂, smoothed by 0.1 eV, has peaks of 3.0 at 9.1 eV, 3.3 at 10.4 eV and 2.4 at 12.6 eV."]}, "run_times": {"this_property": ["HSE06 single point with band energies (11 atoms, 36 k-points, bands at 5 k-points): 8 s on 16 vCPUs (AMD EPYC).", "r²SCAN single point with independent-particle optics (11 atoms, 100 k-points, 81 bands, k·p interpolation between the k-points): 59 s on 4 vCPUs (Intel Xeon).", "r²SCAN single point with independent-particle optics (11 atoms, 100 k-points, 1 k-point for the optics, 30 empty bands): 16 s on 4 vCPUs (Intel Xeon).", "Together these used 7.1 vCPU-minutes."]}}